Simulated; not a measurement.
{"formula": "Y6GaSe4", "space_group": "Cmcm", "property": "Bader charges", "method": {"name": "r²SCAN+rVV10, with Bader's analysis of the density", "program": "our DFT code", "known_error": "In our tests on over 100 crystals, our DFT code's and VASP's mean charges of an element differed by 0.01 e in the median, and by about 0.3 e at most, in perchlorates, where our DFT code's match a calculation with all the electrons."}, "notes": ["Sites are numbered by element in the order of the structure's list, and are given only where an element's atoms differ by 0.05 e or more.", "A Bader charge is not an oxidation state: in a salt it's usually smaller, and in an alloy it also counts how the atoms share the space.", "Our own script averages the atoms' charges, and gives any maximum of the density on a bond between two like atoms of a non-metal or metalloid to those atoms.", "Electrons between the atoms, as in an electride, count as an atom's unless the density has a maximum there."], "caution": "The crystal's structure or ground state is in some doubt; see the notes after the results.", "values": {"mean_charges_e": {"Y": 1.49, "Ga": -2.39, "Se": -1.64}, "charges_of_unlike_sites_e": {"Y1": 1.75, "Y2": 1.42, "Y3": 1.59, "Y4": 1.29, "Se1": -1.68, "Se2": -1.6}, "mean_basin_volumes_Å3": {"Y": 18.5, "Ga": 39.0, "Se": 30.9}}, "structure": {"cell": {"a": 3.996, "b": 13.305, "c": 20.57}, "sites": [["Y", "4a", 0, 0, 0], ["Y", "4c", 0, 0.1646, 0.25], ["Y", "8f", 0, 0.2678, 0.5972], ["Y", "8f", 0, 0.4441, 0.1671], ["Ga", "4c", 0, 0.8269, 0.25], ["Se", "8f", 0, 0.0846, 0.1241], ["Se", "8f", 0, 0.3578, 0.037]], "relaxed_in": "r²SCAN+rVV10", "starting_structure": "a calculated one from the Alexandria database"}, "ground_state": {"method": "r²SCAN+rVV10", "program": "our DFT code", "energy_above_hull_meV_per_atom": 42, "magnetic_order": "ferromagnetic", "kind_of_order_is_decided_in_this_method": false}, "notes_on_the_results": {"notes": ["The remaining notes are on the crystal's structure and ground state.", "The magnetic order is undecided, since the lowest states are too close to rank with confidence. DFT often gives a metal weak moments that the real one lacks, so this one's may not be real."]}, "run_times": {"this_property": ["Our DFT code, r²SCAN+rVV10 single point with Bader charges (22 atoms, 160 k-points, spin-polarised): 2.9 min on 16 vCPUs (Intel Xeon)."]}}